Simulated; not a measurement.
{"formula": "BiNi2Te3", "space_group": "P-3m1", "property": "plasma frequency and Fermi velocity", "method": {"name": "r²SCAN+rVV10", "program": "The DFT code and BoltzTraP2 26.3.1", "known_error": "In our tests on 28 metals, its plasma frequencies missed the measured ones by 13% in the median and were mostly too high, most of all in the magnets Fe and FeSn, at 1.7 and 2.6 times the measured."}, "notes": ["BoltzTraP2 interpolated the bands from 1539 irreducible k-points. The sums over the Fermi surface are at 300 K, without spin–orbit coupling. The plasma frequency is Drude's, unscreened. All electrons are taken to have one mean free path λ, which isn't calculated. Correlations that make electrons heavier are left out."], "structure": {"cell": {"a": 7.719, "c": 5.37}, "sites": [["Bi", "2d", "1/3", "2/3", 0.2796], ["Ni", "1a", 0, 0, 0], ["Ni", "3e", 0.5, 0, 0], ["Te", "6i", 0.1714, 0.8286, 0.7654]], "relaxed_in": "r²SCAN+rVV10", "starting_structure": "a calculated one from the Alexandria database"}, "values": {"plasma_frequency_eV": 4.13, "rms_fermi_velocity_1e5_m_per_s": 5.16, "resistivity_times_mean_free_path_1e-16_ohm_m2": 16.0, "lowest_plasma_frequency_eV": 3.3, "highest_plasma_frequency_eV": 4.49, "resistivity_times_mean_free_path_along_best_axis_1e-16_ohm_m2": 13.8, "resistivity_times_mean_free_path_along_worst_axis_1e-16_ohm_m2": 23.1}, "ground_state": {"method": "r²SCAN+rVV10", "program": "dft", "energy_above_hull_meV_per_atom": 16, "magnetic_order": "none"}, "notes_on_the_results": {"notes": ["The plasma frequency is 4.49 eV in the ab plane and 3.30 along c, with a root mean square of 4.13. On their own k-mesh, these sums have 0.57 states per eV and atom at the Fermi level.", "The resistivity times λ is 13.8 × 10⁻¹⁶ Ω m² in the ab plane and 23.1 along c, with a harmonic mean of 16.0.", "The remaining notes are on the crystal's structure and ground state.", "The crystal lies 16 meV per atom above another structure of this formula, one built by analogy with a form of Ni₂Te₃Se, in space group C2/m."]}, "run_times": {"this_property": ["r²SCAN+rVV10 single point with band energies, 10 runs (12 atoms, 200 k-points): from 10 s (bands at 37 k-points) to 50 s (bands at 770 k-points) on 16 vCPUs (AMD EPYC), summing to 4.3 min.", "BoltzTraP2, band interpolation and Boltzmann transport, 5 runs (12 atoms): from 4 s (6 bands, 37 irreducible k-points) to 19 s (7 bands, 1,539 irreducible k-points) on 4 vCPUs (AMD EPYC), summing to 41 s.", "Together these used 72 vCPU-minutes."]}}